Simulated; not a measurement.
{"formula": "CaAu6Zn3", "space_group": "P1", "property": "Mössbauer parameters", "of": {"nucleus": "197Au"}, "method": {"name": "r²SCAN", "program": "dft", "known_error": "Those of linear gold(I) were 11 to 38% too small, and those of square-planar gold(III) up to 1.9 mm/s off, most of all where the measured one is near zero."}, "notes": ["Spin–orbit coupling is left out, which can move the gradients at and beside Au. In our tests it moved some heavy elements' by next to nothing, and Bi's in Bi₂Se₃ by over half.", "Where the asymmetry is near 1, the signs and Vzz's axis say little.", "The line was fitted to shifts from −1.47 to +2.45 mm/s, so one outside that range may be further off."], "values": {"sites": {"Au1": {"isomer_shift_mm_per_s": null, "quadrupole_splitting_mm_per_s": -1.73, "Vzz_1e21_V_per_m2": -15.1, "asymmetry": 0.71, "Vzz_axis": "at 46° to its shortest bond (to Zn)"}, "Au2": {"isomer_shift_mm_per_s": null, "quadrupole_splitting_mm_per_s": 1.65, "Vzz_1e21_V_per_m2": 13.6, "asymmetry": 0.98}, "Au3": {"isomer_shift_mm_per_s": null, "quadrupole_splitting_mm_per_s": 1.7, "Vzz_1e21_V_per_m2": 13.9, "asymmetry": 0.98}, "Au4": {"isomer_shift_mm_per_s": null, "quadrupole_splitting_mm_per_s": -1.79, "Vzz_1e21_V_per_m2": -15.4, "asymmetry": 0.76, "Vzz_axis": "at 44° to its shortest bond (to Zn)"}, "Au5": {"isomer_shift_mm_per_s": null, "quadrupole_splitting_mm_per_s": -1.87, "Vzz_1e21_V_per_m2": -15.6, "asymmetry": 0.9, "Vzz_axis": "at 45° to its shortest bond (to Zn)"}, "Au6": {"isomer_shift_mm_per_s": null, "quadrupole_splitting_mm_per_s": 1.7, "Vzz_1e21_V_per_m2": 13.9, "asymmetry": 0.99}}}, "structure": {"cell": {"a": 5.636, "b": 5.691, "c": 7.425, "alpha": 67.7, "beta": 67.75, "gamma": 60.2}, "sites": [["Ca", "1a", 0, 0, 0], ["Au", "1a", 0.0734, 0.5697, 0.7861], ["Au", "1a", 0.3222, 0.8688, 0.401], ["Au", "1a", 0.4047, 0.3255, 0.4038], ["Au", "1a", 0.5691, 0.5681, 0.7884], ["Au", "1a", 0.5682, 0.0733, 0.789], ["Au", "1a", 0.8659, 0.4062, 0.4043], ["Zn", "1a", 0.2985, 0.3016, 0.0993], ["Zn", "1a", 0.6344, 0.6344, 0.097], ["Zn", "1a", 0.8381, 0.8447, 0.4711]], "relaxed_in": "r²SCAN", "starting_structure": "a calculated one from the Alexandria database"}, "ground_state": {"method": "r²SCAN", "program": "dft", "energy_above_hull_meV_per_atom": 77, "magnetic_order": "none"}, "notes_on_the_results": {"notes": ["The parameters are for atoms at rest. Velocities are for the γ ray of 77.3 keV. The splitting has the sign of eQVzz, for the ground level's tabulated quadrupole moment Q of +547 mb (Stone, IAEA, INDC(NDS)-0833, 2021). A site's number counts its element's sites in the structure's order.", "At Au1 the isomer shift comes out as +2.36 mm/s.", "At Au2 the isomer shift comes out as +1.47 mm/s.", "At Au2 the asymmetry is so near 1 that the quadrupole splitting and Vzz have no sign.", "At Au3 the isomer shift comes out as +1.45 mm/s.", "At Au3 the asymmetry is so near 1 that the quadrupole splitting and Vzz have no sign.", "At Au4 the isomer shift comes out as +2.44 mm/s.", "At Au5 the isomer shift comes out as +2.51 mm/s.", "At Au6 the isomer shift comes out as +1.44 mm/s.", "At Au6 the asymmetry is so near 1 that the quadrupole splitting and Vzz have no sign.", "By Löwdin's projections in the DFT code, Au1's d orbitals hold 9.75 electrons, and dxy + dx²−y² − (dxz + dyz)/2 − dz² is +0.02, with z along the axis of Vzz; Au4's d orbitals hold 9.74 electrons, and dxy + dx²−y² − (dxz + dyz)/2 − dz² is +0.02, with z along the axis of Vzz; Au5's d orbitals hold 9.75 electrons, and dxy + dx²−y² − (dxz + dyz)/2 − dz² is +0.02, with z along the axis of Vzz. These counts move charge from anions to cations, so they compare only between sites with like neighbours, and to about 0.03 electron. A positive imbalance makes Vzz more positive, but uneven p orbitals, which aren't counted, often outweigh it.", "The isomer shift is against a source in Pt, from the density at the nucleus by a straight line that is fitted to the measured shifts of 12 sites. It misses those by nearly a fifth of their range, so the shift isn't given as a value.", "The remaining notes are on the crystal's structure and ground state.", "The crystal's structure is within 0.1 Å of space group R3."]}, "run_times": {"this_property": ["r²SCAN single point with electric field gradients (10 atoms, 2,475 k-points): 5.5 min on 16 vCPUs (Intel Xeon).", "r²SCAN single point with electric field gradients on a coarser k-mesh as a check (10 atoms, 1,092 k-points): 2.0 min on 16 vCPUs (Intel Xeon).", "r²SCAN single point (10 atoms, 567 k-points): 47 s on 16 vCPUs (AMD EPYC).", "Together these used 2.2 vCPU-hours."]}}